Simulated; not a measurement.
{"reaction": "[Cu(H₂O)₆]²⁺ + C₂H₃O₂⁻ ⇌ [Cu(C₂H₃O₂)(H₂O)₅]⁺ + H₂O", "what": "Binding of C₂H₃O₂⁻, to give Cu(II) with 1 × acetate, at a net charge of +1", "ligand": {"name": "acetate", "as_a_neutral_molecule": "C₂H₄O₂", "SMILES_without_its_movable_protons,_and_with_its_donors_numbered": "[O-:1]C(C)=[O:2]"}, "about": "An equilibrium in water at 25 °C and infinite dilution, of the sort that decides what wet etches, cleans and polishes dissolve and keep in solution. A complex here has one central atom, and is given in its lowest form found, with whatever number of bound waters that has. Ions and ligands are crossed to fill series, so many of these species would really precipitate, polymerise or react further, or form too slowly to be seen, and none of that is considered.", "series": ["Binding of C₂H₃O₂⁻, to give M(II) with 1 × acetate, at a net charge of +1", "Binding of L, with a charge of −1, to give Cu(II) with 1 × L, at a net charge of +1", "Binding of C₂H₃O₂⁻, to give Cu(II) with n × acetate, at a net charge of +2 − n"], "method": {"solvent": "There are two models of the water, both inside a continuum. The fuller one gives each solute 12 explicit outer waters, beyond any that are bound to its centre. The other has no outer waters. The continuum has no hydrogen bonds, and hydrates small or highly charged ions too weakly, so without outer waters a reaction that neutralises charge is often too favourable by many powers of ten.", "structures": "The learned potential OrbMol-v2, with a cheap continuum and corrections from DFT, searched the number of bound waters, the donors, the protons' places, the shape and the conformation. The lowest forms were then relaxed in B3LYP-D4 by PySCF, in C-PCM water with SMD's radii, with def2-SVP on H to F, def2-TZVP on heavier atoms (less the main groups' f functions), and diffuse functions on N, chalcogens and halogens. They were ranked by their free energy in ωB97M-V, the main method, less 8 kJ/mol for each bound water, which is our estimate of its gain from outer waters. The lowest was given outer waters, as were any close second and any likely form with one or two more bound waters, which may last only among outer ones. The lowest of those was then taken, by that method and the potential's vibrations, or by DFT's own where those were in doubt. It's used in every method. The model with no outer waters uses the form from which that cluster was begun, which needn't be its own lowest. Except under its clusters, a species is described below as it is with no outer waters.", "outer_waters": "The learned potential searched about 250 arrangements of the outer waters on that form, and B3LYP-D4 relaxed the whole of the likeliest cluster in which the solute keeps its protons and ligands. Its vibrations are from one-sided differences of DFT's forces, less the potential's estimate of their anharmonic error. A solute X has the chemical potential of X(H₂O)₁₂, less that of (H₂O)₁₂ at a twelfth of the liquid's concentration. One minimum so stands for the liquid's many arrangements. Bound waters may come off as it relaxes, which leaves more than 12 outer ones, and those further ones are subtracted at water's own chemical potential. The solute's conformation isn't searched again among the waters, so it may keep an inner hydrogen bond that they would really open. A free ligand, or an ion with only water's ligands, usually has the mean of two or three independent searches. Any CCSD(T) value with outer waters is ωB97M-V's, plus what CCSD(T) changes in the reaction without them, in which each proton is for this counted as H₃O⁺ less H₂O. There is none if a species has another form among the waters.", "free_energies": "All methods share the terms for nuclear motion: a rigid rotor with B3LYP-D4's unscaled harmonic vibrations, from differences of its forces, with Grimme's free-rotor entropy for modes under about 100 cm⁻¹. Small imaginary wavenumbers, which waters' nearly free turns often give, count as real. The terms include the spin's multiplicity and the symmetry number, which for a complex and its clusters is that of its donors on the nearest ideal polyhedron, halved if it's chiral and its ligand isn't. A linear complex has the whole molecule's, if that is larger. Other forms, conformers and orbital degeneracy aren't counted. Solutes are at 1 mol/L, and water is the pure liquid.", "energies": "Final energies are single points by PySCF, in the def2-TZVPD basis with density fitting, in SMD's continuum of water at 25 °C, with SMD18's radii for Br and I and at least 2 Å for each metal. Elements past Kr have def2's scalar-relativistic core potentials, and there is no other relativity, no spin–orbit coupling and no counterpoise correction. The second continuum is C-PCM, with 1.2 times the van der Waals radii (1.32 Å for H, and at least 2.4 Å for metals) and no surface tensions. The values in a vacuum are on the same structures. There most ions with two or more negative charges don't bind their last electrons, which only the basis holds in. Open shells are unrestricted. Several fillings of the centre's open shell were tried where its levels lie close.", "water": "With outer waters, a water molecule's chemical potential is the step from (H₂O)₁₂ to (H₂O)₁₃, by the means of about 16 searches of each. Without them, it's that of one molecule in the continuum, at 55.34 mol/L.", "properties": "Charges, spins and Wiberg's bond orders are of ωB97M-V's orbitals in SMD, in intrinsic atomic orbitals that are built on the free atoms' Hartree–Fock orbitals. The frontier levels are that calculation's too, where the lowest empty one is often a diffuse state, and the dipole is about the centre of mass.", "tests": "Of 464 species that were searched again with twice the starts, 13 came out over 14 kJ/mol lower with outer waters, which is 2.5 powers of ten in a constant, and 13 as much higher. The largest fall was 25 kJ/mol. Of 925 searches of outer waters on ions that had several, 1 ended over 25 kJ/mol above their middle one, or the lower of two. Such a stray is left out, but wouldn't be noticed in a complex with a ligand, which nearly always has only one. In 189 reactions with no outer waters, ωB97M-V/def2-QZVPPD was 2.9 kJ/mol from the main method on average (4.2% of their free energies' mean size). In 189 reactions with no outer waters, ωB97M-V by Psi4 was 0.9 kJ/mol from the main method on average (1.3% of their free energies' mean size).", "runs": "The runs below include those on rival forms, whose warnings needn't apply to the forms that are used."}, "results": [{"model": "with 12 outer waters", "equation": "[Cu(H₂O)₆]²⁺ + C₂H₃O₂⁻ ⇌ [Cu(C₂H₃O₂)(H₂O)₅]⁺ + H₂O", "known_error": "Against 553 binding constants that were measured, or follow from measured constants, ωB97M-V's values with 12 outer waters were 2.5 powers of ten off on average (50% of their mean size), with a mean error of +1.8. The other methods' average misses were: PBE0-D3(BJ) 3.3, r²SCAN-D4 2.9, CCSD(T) 2.5 (on 131). Between like-charged cases that differ only in the ion or the ligand, the 2741 changes were off by 67% of their measured mean size, and 92% of the 1754 of a power of ten or more had the right sign. Within one oxidation state, the 2708 changes were off by 67% of their measured mean size, and 92% of the 1736 of a power of ten or more had the right sign. The check of ωB97M-V, whose marks were 2 powers of ten, 50% and 85%, was missed. For the 270 with a ligand that we class, like this one, as binding by one donor, the mean error was +0.3, with a standard deviation of 1.9. For the 137 with this case's charges, the mean error was +1.3, with a standard deviation of 2.0. For the 59 with this ion, the mean error was +2.8, with a standard deviation of 2.0. For the 17 with this ligand, the mean error was +0.6, with a standard deviation of 1.3.", "scatter": "Independent searches of one solute's outer waters scatter by about 6 kJ/mol, which here is a standard deviation of about 1.3 in the value.", "log₁₀ K of binding": {"ωB97M-V": 2.7, "PBE0-D3(BJ)": 3.8, "r²SCAN-D4": 3.4}, "agreement": "The 3 methods agree in sign, and span 1.1, or 41% of ωB97M-V's value. They share the structures and the model of the water, whose errors aren't in that spread."}, {"model": "with no outer waters", "equation": "[Cu(H₂O)₆]²⁺ + C₂H₃O₂⁻ ⇌ [Cu(C₂H₃O₂)(H₂O)₅]⁺ + H₂O", "known_error": "Against 553 binding constants that were measured, or follow from measured constants, ωB97M-V's values with no outer waters were 9.3 powers of ten off on average (185% of their mean size), with a mean error of +9.3. The other methods' average misses were: PBE0-D3(BJ) 10.0, r²SCAN-D4 10.1, LC-ωPBE-D3(BJ) 10.4, CCSD(T) 9.1 (on 188). Between like-charged cases that differ only in the ion or the ligand, the 2741 changes were off by 121% of their measured mean size, and 93% of the 1754 of a power of ten or more had the right sign. Within one oxidation state, the 2708 changes were off by 120% of their measured mean size, and 93% of the 1736 of a power of ten or more had the right sign. The check of ωB97M-V, whose marks were 2 powers of ten, 50% and 85%, was missed. For the 270 with a ligand that we class, like this one, as binding by one donor, the mean error was +6.9, with a standard deviation of 5.1. For the 137 with this case's charges, the mean error was +7.7, with a standard deviation of 4.2. For the 59 with this ion, the mean error was +9.6, with a standard deviation of 5.4. For the 17 with this ligand, the mean error was +5.8, with a standard deviation of 2.4.", "log₁₀ K of binding": {"ωB97M-V": 10.2, "PBE0-D3(BJ)": 10.9, "r²SCAN-D4": 12.2, "LC-ωPBE-D3(BJ)": 10.6}, "agreement": "The 4 methods agree in sign, and span 2.0, or 20% of ωB97M-V's value. They share the structures and the model of the water, whose errors aren't in that spread.", "in_another_continuum": {"ωB97M-V in C-PCM": 15.9}}], "free_energy's_parts_kJ_per_mol": {"ωB97M-V energy in a vacuum": -944.5, "ωB97M-V SMD solvation": 871.6, "B3LYP-D4 nuclear motion, with spin and symmetry": 14.6, "total with no outer waters": -58.3, "ωB97M-V change to the model with outer waters": 42.8, "total with 12 outer waters": -15.5}, "species": [{"species": "[Cu(H₂O)₆]²⁺", "spin": "doublet", "spins_tried": ["doublet"], "ωB97M-V_⟨S²⟩": 0.751, "coordination_number": 6, "shape": "octahedral", "bonds_to_the_centre": [{"donor": "H₂O", "B3LYP-D4_lengths_Å": [2.022, 2.025, 2.027, 2.028, 2.302, 2.309], "ωB97M-V_bond_orders": [0.18, 0.18, 0.18, 0.18, 0.07, 0.07]}], "ωB97M-V_charges_e": {"Cu": 1.49, "H₂O, on average": 0.09}, "ωB97M-V_spin_on_the_centre": 0.81, "most_positive_proton": {"on": "O", "ωB97M-V_charge_e": 0.442, "B3LYP-D4_bond_length_Å": 0.973}, "ωB97M-V_levels_eV": {"highest filled": -11.1, "lowest empty": -1.126}, "ωB97M-V_dipole_D": 3.8, "ωB97M-V_SMD_solvation_energy_kJ_per_mol": -919.8, "B3LYP-D4_zero_point_energy_kJ_per_mol": 385.2, "B3LYP-D4_symmetric_stretch_of_the_bonds_to_the_centre_cm⁻¹": 373, "symmetry_number": 24, "searched": {"relaxations by the learned potential": 264, "constitutions ranked by DFT": 8, "forms that DFT began to relax": 6}, "other_forms": [{"form": "[Cu(H₂O)₅]²⁺", "spin": "doublet", "shape": "square pyramidal", "donors": {"H₂O": 5}, "free_energy_above_it_with_no_outer_waters_kJ_per_mol": {"ωB97M-V": 5.5, "PBE0-D3(BJ)": 2.9, "r²SCAN-D4": 5.8, "LC-ωPBE-D3(BJ)": -0.2}}, {"form": "[Cu(H₂O)₄]²⁺", "spin": "doublet", "shape": "square planar", "donors": {"H₂O": 4}, "free_energy_above_it_with_no_outer_waters_kJ_per_mol": {"ωB97M-V": 33.1, "PBE0-D3(BJ)": 29.0, "r²SCAN-D4": 35.6, "LC-ωPBE-D3(BJ)": 23.6}}], "its_clusters_with_outer_waters": [{"hydrogen_bonds_given_to_the_outer_waters": 12, "hydrogen_bonds_taken_from_them": 5, "ωB97M-V_charge_on_them_e": 0.58, "B3LYP-D4_bonds_to_the_centre_Å": {"H₂O": [2.018, 2.023, 2.03, 2.035, 2.403, 2.435]}, "ωB97M-V_chemical_potential_less_that_with_no_outer_waters_kJ_per_mol": -25.5}, {"hydrogen_bonds_given_to_the_outer_waters": 12, "hydrogen_bonds_taken_from_them": 4, "ωB97M-V_charge_on_them_e": 0.6, "B3LYP-D4_bonds_to_the_centre_Å": {"H₂O": [1.963, 1.994, 2.066, 2.082, 2.33, 2.508]}, "ωB97M-V_chemical_potential_less_that_with_no_outer_waters_kJ_per_mol": -27.8}, {"hydrogen_bonds_given_to_the_outer_waters": 12, "hydrogen_bonds_taken_from_them": 4, "ωB97M-V_charge_on_them_e": 0.62, "B3LYP-D4_bonds_to_the_centre_Å": {"H₂O": [2.004, 2.019, 2.022, 2.033, 2.425, 2.428]}, "ωB97M-V_chemical_potential_less_that_with_no_outer_waters_kJ_per_mol": -25.9}]}, {"species": "C₂H₃O₂⁻", "spin": "singlet", "ωB97M-V_most_negative_donor's_charge_e": -0.8, "ωB97M-V_levels_eV": {"highest filled": -9.431, "lowest empty": 1.207}, "ωB97M-V_dipole_D": 5.56, "ωB97M-V_SMD_solvation_energy_kJ_per_mol": -301.2, "B3LYP-D4_zero_point_energy_kJ_per_mol": 126.5, "symmetry_number": 1, "searched": {"relaxations by the learned potential": 132, "constitutions ranked by DFT": 1, "forms that DFT began to relax": 1}, "its_clusters_with_outer_waters": [{"hydrogen_bonds_given_to_the_outer_waters": 0, "hydrogen_bonds_taken_from_them": 5, "ωB97M-V_charge_on_them_e": -0.38, "ωB97M-V_chemical_potential_less_that_with_no_outer_waters_kJ_per_mol": -10.3}, {"hydrogen_bonds_given_to_the_outer_waters": 0, "hydrogen_bonds_taken_from_them": 6, "ωB97M-V_charge_on_them_e": -0.39, "ωB97M-V_chemical_potential_less_that_with_no_outer_waters_kJ_per_mol": -15.6}, {"hydrogen_bonds_given_to_the_outer_waters": 0, "hydrogen_bonds_taken_from_them": 5, "ωB97M-V_charge_on_them_e": -0.39, "ωB97M-V_chemical_potential_less_that_with_no_outer_waters_kJ_per_mol": -14.6}]}, {"species": "[Cu(C₂H₃O₂)(H₂O)₅]⁺", "spin": "doublet", "spins_tried": ["doublet"], "ωB97M-V_⟨S²⟩": 0.752, "coordination_number": 6, "shape": "octahedral", "opposite_each_other": ["H₂O and H₂O", "H₂O and H₂O", "H₂O and carboxyl O of C₂H₃O₂"], "bonds_to_the_centre": [{"donor": "carboxyl O of C₂H₃O₂", "B3LYP-D4_lengths_Å": [1.958], "ωB97M-V_bond_orders": [0.26]}, {"donor": "H₂O", "B3LYP-D4_lengths_Å": [2.025, 2.041, 2.061, 2.359, 2.365], "ωB97M-V_bond_orders": [0.19, 0.16, 0.15, 0.07, 0.06]}], "ωB97M-V_charges_e": {"Cu": 1.44, "C₂H₃O₂": -0.7, "H₂O, on average": 0.05}, "ωB97M-V_spin_on_the_centre": 0.78, "most_positive_proton": {"on": "O", "ωB97M-V_charge_e": 0.439, "B3LYP-D4_bond_length_Å": 0.972}, "ωB97M-V_levels_eV": {"highest filled": -10.464, "lowest empty": -0.717}, "ωB97M-V_dipole_D": 9.29, "ωB97M-V_SMD_solvation_energy_kJ_per_mol": -318.6, "B3LYP-D4_zero_point_energy_kJ_per_mol": 450.9, "symmetry_number": 4, "searched": {"relaxations by the learned potential": 528, "constitutions ranked by DFT": 48, "forms that DFT began to relax": 10}, "other_forms": [{"form": "[Cu(C₂H₃O₂)(H₂O)₄]⁺", "spin": "doublet", "shape": "square pyramidal", "donors": {"carboxyl O of C₂H₃O₂": 1, "H₂O": 4}, "free_energy_above_it_with_no_outer_waters_kJ_per_mol": {"ωB97M-V": 0.3, "PBE0-D3(BJ)": -2.8, "r²SCAN-D4": -0.4, "LC-ωPBE-D3(BJ)": -5.4}}, {"form": "[Cu(C₂H₃O₂)(H₂O)₃]⁺", "spin": "doublet", "shape": "square pyramidal", "donors": {"carboxyl O of C₂H₃O₂": 2, "H₂O": 3}, "free_energy_above_it_with_no_outer_waters_kJ_per_mol": {"ωB97M-V": 4.7, "PBE0-D3(BJ)": 3.7, "r²SCAN-D4": 4.8, "LC-ωPBE-D3(BJ)": -3.4}}], "B3LYP-D4_harmonic_wavenumbers_cm⁻¹": "73i 53i 19 38 42 60 68 74 94 104 113 117 129 154 160 164 192 194 205 276 307 312 318 359 368 376 382 452 472 511 533 602 616 644 667 676 934 1023 1045 1047 1342 1406 1423 1430 1545 1571 1573 1575 1578 1602 2932 3047 3129 3166 3735 3737 3765 3765 3786 3810 3812 3841 3842", "B3LYP-D4_atoms_Å": "Cu 0.000 0.000 0.000; O 1.134 1.594 0.084; C 1.828 2.035 1.071; C 2.649 3.271 0.789; O 1.849 1.503 2.206; H 3.360 3.056 -0.025; H 1.987 4.078 0.440; H 3.196 3.596 1.683; O -2.009 1.178 0.374; O -0.165 0.375 -2.020; O 0.135 -0.400 1.980; O -1.185 -1.646 -0.232; O 1.807 -1.455 -0.458; H -1.977 2.077 0.010; H -2.153 1.304 1.325; H -1.076 0.332 -2.358; H 0.150 1.269 -2.234; H 0.490 -1.287 2.149; H 0.849 0.263 2.252; H -0.851 -2.257 -0.911; H -2.090 -1.421 -0.508; H 2.497 -1.375 0.220; H 2.248 -1.198 -1.283", "its_clusters_with_outer_waters": [{"hydrogen_bonds_given_to_the_outer_waters": 9, "hydrogen_bonds_taken_from_them": 7, "ωB97M-V_charge_on_them_e": 0.24, "B3LYP-D4_bonds_to_the_centre_Å": {"carboxyl O of C₂H₃O₂": [2.001], "H₂O": [2.024, 2.03, 2.038, 2.409, 2.427]}, "ωB97M-V_chemical_potential_less_that_with_no_outer_waters_kJ_per_mol": -6.1}], "the_first_cluster's_B3LYP-D4_atoms_Å": "Cu 0.000 0.000 0.000; O 1.350 1.407 0.448; C 2.182 1.419 1.425; C 3.316 2.407 1.319; O 2.074 0.672 2.428; H 3.857 2.242 0.375; H 2.900 3.427 1.283; H 4.002 2.318 2.169; O -1.877 1.507 0.074; O 0.237 0.524 -1.955; O -0.224 -0.424 1.966; O -1.225 -1.550 -0.467; O 1.780 -1.602 -0.392; H -1.754 2.367 -0.390; H -2.035 1.703 1.024; H -0.547 0.371 -2.552; H 0.444 1.491 -2.010; H -0.332 -1.396 2.113; H 0.666 -0.136 2.331; H -0.833 -2.050 -1.233; H -2.116 -1.209 -0.766; H 2.076 -2.166 0.369; H 2.562 -1.177 -0.782; O 0.274 -2.878 -2.251; H 0.376 -2.438 -3.109; H 0.977 -2.486 -1.674; O -2.586 2.865 -3.863; H -2.166 3.329 -4.604; H -2.183 3.258 -3.049; O -3.433 -0.290 -1.279; H -3.067 -0.147 -2.180; H -3.053 0.463 -0.765; O 2.222 -3.210 1.734; H 1.263 -3.252 1.920; H 2.614 -2.637 2.435; O -1.911 0.277 -3.538; H -1.844 -0.203 -4.377; H -2.154 1.215 -3.769; O 3.490 -1.457 3.462; H 3.280 -1.512 4.407; H 3.076 -0.618 3.159; O -2.002 1.533 2.837; H -1.426 0.748 2.699; H -2.822 1.183 3.218; O 2.962 0.007 -2.493; H 1.983 0.071 -2.448; H 3.144 -0.616 -3.213; O -0.623 -3.087 1.809; H -1.320 -3.550 2.298; H -1.021 -2.813 0.955; O 1.157 3.093 -1.653; H 1.376 2.650 -0.800; H 1.991 3.076 -2.181; O -1.455 3.732 -1.523; H -0.474 3.657 -1.620; H -1.627 4.632 -1.208; O 3.532 2.666 -2.966; H 3.550 2.844 -3.919; H 3.416 1.689 -2.887"}], "run_times": ["a search by a learned potential (OrbMol-v2, with a cheap continuum), with single points by B3LYP-D4 in C-PCM water in PySCF, 4 runs (3 to 23 atoms): 18 to 329 s each on 8 vCPUs (AMD EPYC, Intel Xeon).", "relaxation of the likeliest forms by B3LYP-D4 in C-PCM water, in PySCF, 3 runs (17 to 23 atoms): 119 to 1,152 s each on 8 vCPUs (AMD EPYC).", "a search by a learned potential (OrbMol-v2, with a cheap continuum), with single points and forces by B3LYP-D4 in C-PCM water in PySCF, 3 runs (19 to 23 atoms): 230 to 654 s each on 8 vCPUs (AMD EPYC).", "relaxation of the likeliest forms by B3LYP-D4 in C-PCM water, in PySCF, 2 runs (3 to 7 atoms): 17 to 29 s each on 4 vCPUs (AMD EPYC).", "vibrations by B3LYP-D4 in C-PCM water, in PySCF, 2 runs (3 to 7 atoms): 5 to 31 s each on 4 vCPUs (AMD EPYC).", "def2-TZVPD single points in PySCF, in four functionals in SMD water, and in ωB97M-V also in C-PCM and a vacuum, 11 runs (3 to 23 atoms): 11 to 1,223 s each on 4 vCPUs (AMD EPYC).", "vibrations by B3LYP-D4 in C-PCM water, in PySCF, 6 runs (13 to 23 atoms): 98 to 1,352 s each on 16 vCPUs (AMD EPYC, Intel Xeon).", "a search of outer waters by a learned potential (OrbMol-v2, with a cheap continuum), 7 runs (43 to 59 atoms): 577 to 1,164 s each on 32 vCPUs (AMD EPYC, Intel Xeon).", "relaxation with outer waters by B3LYP-D4 in C-PCM water, in PySCF, 6 runs (43 to 55 atoms): 378 to 1,263 s each on 16 vCPUs (AMD EPYC).", "vibrations with outer waters by B3LYP-D4 in C-PCM water, in PySCF, 16 runs (43 to 59 atoms): 1,061 to 2,448 s each on 32 vCPUs (AMD EPYC, Intel Xeon).", "def2-TZVPD single points in PySCF, in three functionals in SMD water, 3 runs (55 atoms): 1,244 to 1,498 s each on 16 vCPUs (AMD EPYC).", "def2-TZVPD single points in PySCF, in three functionals in SMD water, 3 runs (43 atoms): 897 to 1,159 s each on 8 vCPUs (AMD EPYC).", "relaxation with outer waters by B3LYP-D4 in C-PCM water, in PySCF (59 atoms): 979 s on 32 vCPUs (AMD EPYC).", "def2-TZVPD single points in PySCF, in three functionals in SMD water (59 atoms): 977 s on 32 vCPUs (AMD EPYC)."]}